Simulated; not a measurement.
{"formula": "C8H24F6N7NiP", "space_group": "P-1", "property": "refractive index and optical absorption", "method": {"name": "r²SCAN+rVV10 by independent particles, moved to HSE06's gap, without excitons, local fields, phonons or spin–orbit coupling", "program": "dft", "known_error": "We have no test on magnets, and in our tests on 54 other crystals with direct gaps over 1.2 eV, it missed the refractive index measured below the gap by 3% on average."}, "notes": ["In a magnet one shift for all transitions is crude, and those within an ion's own shell, which colour many such crystals, are missing. Local fields would lower the index and the absorption most for light polarised perpendicular to its chains.", "The onsets share the error of HSE06's gap. In our tests on 44 magnetic insulators of 3d metals, HSE06 missed the measured gap, mostly an edge of absorption, by 0.7 eV on average, and was usually too wide.", "The remaining notes are on the crystal's structure and ground state.", "r²SCAN makes azides too stable beside N₂. So an azide can seem stable though the real one would release energy by giving off N₂.", "Without a U, the gap in r²SCAN+rVV10 of a compound with moments on an open d shell can be several times too narrow.", "r²SCAN+rVV10 can choose the wrong magnetic order, or give one to a crystal that really has none."], "values": {"refractive_index_at_long_wavelengths": 1.57, "electronic_permittivity": 2.48, "refractive_index_at_589_nm": 1.59, "refractive_index_at_589_nm_by_polarisation": {"at 9° from c": 1.52, "at 19° from b": 1.54, "nearly perpendicular to the bc plane": 1.7}, "birefringence_at_long_wavelengths": 0.167, "birefringence_at_589_nm": 0.184, "abbe_number": 53, "onset_of_direct_absorption_at_1_per_μm_eV": 4.77, "onset_above_band_gap_eV": 0.02, "onset_of_direct_absorption_at_10_per_μm_eV": 5.08, "direct_absorption_at_589_nm_per_μm": 0, "efficiency_of_an_ideal_solar_cell_0.5_μm_thick_by_direct_absorption_percent": 0.0}, "structure": {"cell": {"a": 6.262, "b": 8.582, "c": 8.578, "alpha": 115.95, "beta": 91.28, "gamma": 109.91}, "sites": [["Ni", "1a", 0, 0, 0], ["C", "2i", 0.1098, 0.3744, 0.3381], ["C", "2i", 0.1371, 0.3829, 0.0626], ["C", "2i", 0.1651, 0.2784, 0.8741], ["C", "2i", 0.4436, 0.3586, 0.2165], ["P", "1f", 0.5, 0, 0.5], ["N", "1d", 0.5, 0, 0], ["N", "2i", 0.0232, 0.0757, 0.8008], ["N", "2i", 0.1915, 0.302, 0.1715], ["N", "2i", 0.298, 0.9407, 0.9579], ["H", "2i", 0.0437, 0.6334, 0.9379], ["H", "2i", 0.0781, 0.6734, 0.6908], ["H", "2i", 0.1405, 0.9521, 0.2517], ["H", "2i", 0.0892, 0.0005, 0.7012], ["H", "2i", 0.1156, 0.3357, 0.7941], ["H", "2i", 0.158, 0.3207, 0.4216], ["H", "2i", 0.1897, 0.5286, 0.4093], ["H", "2i", 0.2461, 0.534, 0.1226], ["H", "2i", 0.3449, 0.2953, 0.8692], ["H", "2i", 0.479, 0.2871, 0.2862], ["H", "2i", 0.5278, 0.5111, 0.3021], ["H", "2i", 0.4842, 0.6803, 0.9026], ["F", "2i", 0.2426, 0.8658, 0.4958], ["F", "2i", 0.4024, 0.1557, 0.5103], ["F", "2i", 0.4426, 0.9017, 0.2861]], "relaxed_in": "r²SCAN+rVV10", "starting_structure": "a measured one from the Crystallography Open Database"}, "ground_state": {"method": "r²SCAN+rVV10", "program": "dft", "energy_above_hull_meV_per_atom": 182, "magnetic_order": "antiferromagnetic"}, "notes_on_the_results": {"notes": ["Every transition is moved up by 2.16 eV, which makes the least direct gap 4.77 eV, as in HSE06. That is also its band gap, to within 0.02 eV.", "The transition across r²SCAN+rVV10's least direct gap is weak: its Kane energy 2|p|²/m is 0.01 eV, as a mean over polarisations. The first transition at that point whose mean Kane energy is 1 eV or more lies 2.76 eV higher.", "Some polarisation reaches 1 per μm at 4.77 eV, and each has done so by 5.69 eV. But they don't all reach it at once until 7.19 eV.", "Up to 12 eV, the mean ε₂, smoothed, has 6 peaks, of which the lowest in energy and the most prominent are 0.76 at 5.1 eV, 1.7 at 7.2 eV, 1.5 at 7.6 eV and 1.6 at 8.1 eV.", "The remaining notes are on the crystal's structure and ground state.", "Its volume ends 10% smaller than in the measured structure from which it began. The calculation leaves out thermal and zero-point expansion."]}, "run_times": {"this_property": ["HSE06 single point with band energies (94 atoms, 12 k-points, bands at 7 k-points, spin-polarised): 2.5 min on 32 vCPUs (AMD EPYC).", "r²SCAN+rVV10 single point with independent-particle optics, 2 runs (94 atoms, 60 k-points, spin-polarised): 4.3 min (1 k-point for the optics, 135 empty bands) and 89 min (212 empty bands) on 16 vCPUs (AMD EPYC).", "Together these used 26 vCPU-hours."]}}